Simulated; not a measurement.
{"formula": "LaFe4P12", "space_group": "Im-3", "property": "vacancy", "of": {"defect": "Fe vacancy", "charge": 0}, "method": {"name": "r²SCAN supercell, relaxed in a fixed cell", "program": "dft", "known_error": "In 25 pure metals the vacancy's energy was 0.3 eV from the measured one on average and up to 1.1 eV off; no alloy or metallic compound was checked, and of magnetic compounds only two oxides, whose O vacancies were 0.3 and 0.9 eV too high."}, "notes": ["It is in a supercell of 68 atoms that repeats every 11.0 Å.", "In the compound the chemical potential of Fe is at most its element's, and wherever it is lower, the vacancy costs less by as much."], "values": {"formation_energy_with_its_atom_put_in_its_element_eV": 3.11, "the_same_with_no_atom_moved_eV": 3.51, "element_as": "ferromagnetic bcc Fe (space group Im-3m)", "change_of_net_moment_muB": 0.0}, "structure": {"cell": {"a": 7.804}, "sites": [["La", "2a", 0, 0, 0], ["Fe", "8c", 0.25, 0.25, 0.25], ["P", "24g", 0, 0.1514, 0.3537]], "relaxed_in": "r²SCAN", "starting_structure": "a measured one from the Crystallography Open Database"}, "ground_state": {"method": "r²SCAN", "program": "dft", "energy_above_hull_meV_per_atom": 0, "magnetic_order": "none"}, "notes_on_the_results": {"notes": ["Relaxing moves the nearest atoms: 6 P by 0.12 Å outwards.", "A learned potential (PET-OMat) gave DFT its first guess, and found no other low minimum by pushing the atoms around this vacancy.", "The remaining notes are on the crystal's structure and ground state.", "The ground state's Fermi level lies about 1.0 eV below a gap of about 0.4 eV, with 1 hole between them for every 17 atoms."]}, "run_times": {"this_property": ["The learned potential PET-OMat, relaxations of a supercell with a vacancy (67 atoms, 1 defect position): 37 s on 16 vCPUs (Intel Xeon).", "r²SCAN relaxation in a fixed cell, 2 runs (16 k-points): 17 s (68 atoms, 4 steps) and 21 s (67 atoms, 6 steps) on 16 vCPUs (AMD EPYC).", "r²SCAN single point, 5 runs: from 9 s (17 atoms, 864 k-points) to 93 s (67 atoms, 6×6×6 k-mesh) on 16 vCPUs (AMD EPYC), summing to 2.8 min.", "r²SCAN single point (17 atoms, 4×4×4 k-mesh): 8 s on 4 vCPUs (AMD EPYC).", "Together these used 65 vCPU-minutes.", "Its runs, timed or not, include those on the perfect crystal, but not any shared ones behind its element's energy."]}}